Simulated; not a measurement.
{"series": "dissociative adsorption, as the face changes (reaction: InCl₃(g) → InCl₂* + Cl*; crystal: Ge; cover of the other sites: H)", "what_changes": "the face", "about": "These values are gathered from the members' own records, and the series may have further members that aren't given here. A pair of members is compared in the methods that have both. The methods disagree on it if two put it in opposite orders, each by more than any stated margin, and it's otherwise too close to tell if one is within that margin. Signs are counted likewise. A percentage is null where the mean size is within the margin. Agreement between methods doesn't show that they're right.", "quantities": [{"quantity": "the reaction energy, in eV", "methods_and_checks": [{"for": ["(001)-2×1, at the two atoms of one dimer (bare Ge and bare Ge)"], "about": "Plane-wave PAW DFT on slabs in the DFT code, with no zero-point terms. A learned potential proposed the structures, r²SCAN+rVV10 converged them, and any other method is a single point on those. This sort of step missed our check against measurements. Against 3 measured activation energies of hydrides' and HCl's sticking on Si(001) and Ge(001), with zero-point terms added and the lowest of our mechanisms for each, r²SCAN+rVV10 was off by 0.33 eV on average (98% of their mean size), and too low in each. On the same structures the error was 0.26 eV (77%) in HSE06-D3(BJ), 0.21 eV (62%) in rev-vdW-DF2, 0.19 eV (57%) in RPBE. An apparent activation energy of sticking is only a rough measure of the saddle's energy from the gas. RPBE has no dispersion term, so can put a state that dispersion binds, as it does a large adsorbed molecule, far too high. The methods' agreement is therefore also counted without it. A value “on a cluster” is a hybrid's on the slab, corrected to the named method on a cluster that is cut from it, and so isn't independent of that hybrid's."}, {"for": ["(110), at two bonded surface atoms (bare Ge and bare Ge)"], "about": "Plane-wave PAW DFT on slabs in the DFT code, with no zero-point terms. A learned potential proposed the structures, r²SCAN+rVV10 converged them, and any other method is a single point on those. This sort of step missed our check against measurements. Against 3 measured activation energies of hydrides' and HCl's sticking on Si(001) and Ge(001), with zero-point terms added and the lowest of our mechanisms for each, r²SCAN+rVV10 was off by 0.33 eV on average (98% of their mean size), and too low in each. On the same structures the error was 0.26 eV (77%) in HSE06-D3(BJ), 0.21 eV (62%) in rev-vdW-DF2, 0.19 eV (57%) in RPBE. An apparent activation energy of sticking is only a rough measure of the saddle's energy from the gas. RPBE has no dispersion term, so can put a state that dispersion binds, as it does a large adsorbed molecule, far too high. The methods' agreement is therefore also counted without it."}], "members": [{"member": "(001)-2×1, at the two atoms of one dimer (bare Ge and bare Ge)", "note": "Its own record lists a doubt.", "r²SCAN+rVV10": -2.34, "HSE06-D3(BJ)": -2.55, "rev-vdW-DF2": -2.03, "RPBE": -1.37, "ωB97M-V on a cluster": -2.46}, {"member": "(110), at two bonded surface atoms (bare Ge and bare Ge)", "note": "Its own record lists a doubt. A deeper minimum, in which a bond had already parted, isn't counted.", "r²SCAN+rVV10": -2.33, "HSE06-D3(BJ)": -2.57, "rev-vdW-DF2": -1.97, "RPBE": -1.16}], "agreement": {"margin": 0.03, "all methods but RPBE and ωB97M-V on a cluster": {"on_each_member's_sign": {"agree": 2, "disagree": 0}, "on_each_pair's_order": {"agree": 0, "disagree": 0, "too_close_to_tell": 1}}, "all methods": {"on_each_member's_sign": {"agree": 2, "disagree": 0}, "on_each_pair's_order": {"agree": 0, "disagree": 0, "too_close_to_tell": 1}}, "HSE06-D3(BJ) against r²SCAN+rVV10": {"on_each_member's_sign": {"agree": 2, "disagree": 0}, "on_each_pair's_order": {"agree": 0, "disagree": 0, "too_close_to_tell": 1}, "mean_difference": -0.225, "mean_absolute_difference_as_percent_of_the_mean_size": 9.6, "mean_absolute_difference_in_changes_between_members_as_percent_of_their_mean_size": null}, "rev-vdW-DF2 against r²SCAN+rVV10": {"on_each_member's_sign": {"agree": 2, "disagree": 0}, "on_each_pair's_order": {"agree": 0, "disagree": 0, "too_close_to_tell": 1}, "mean_difference": 0.335, "mean_absolute_difference_as_percent_of_the_mean_size": 14.3, "mean_absolute_difference_in_changes_between_members_as_percent_of_their_mean_size": null}, "RPBE against r²SCAN+rVV10": {"on_each_member's_sign": {"agree": 2, "disagree": 0}, "on_each_pair's_order": {"agree": 0, "disagree": 0, "too_close_to_tell": 1}, "mean_difference": 1.07, "mean_absolute_difference_as_percent_of_the_mean_size": 45.8, "mean_absolute_difference_in_changes_between_members_as_percent_of_their_mean_size": null}}}]}